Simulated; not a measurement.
{"formula": "SrMo2O5(SeO3)2", "space_group": "P-1", "property": "shifts of the vibrations at Γ with pressure", "method": {"name": "harmonic modes at Γ, from force constants by displacements in r²SCAN+rVV10, in cells with 2% less and more volume, with the shape and atoms relaxed", "program": "The DFT code, with our own scripts for the modes and their slopes", "known_error": "In our tests on 14 insulators without moments, half of 62 measured slopes, all under 10 cm⁻¹ per GPa, were met within 0.4, and nine in ten within 1.1."}, "notes": ["A Grüneisen parameter is −d ln ν/d ln V, and a slope is that times the frequency over the bulk modulus, both at zero pressure and 0 K.", "In our tests, two codes' Grüneisen parameters differed by up to 0.15 for lines above 170 cm⁻¹, and mostly by up to 0.4 for those from 90 to 150, and none under 90 was compared. For a line near 90 cm⁻¹ that pressure softens fast, they were −5.9 and −4.4.", "Polar modes are taken at their transverse frequencies.", "The cell's angles change too, so the axes' changes needn't add up to the volume's.", "The remaining notes are on the crystal's structure and ground state.", "The gap in r²SCAN+rVV10 is typically 20 to 30% too narrow, by our tests."], "structure": {"cell": {"a": 7.782, "b": 8.14, "c": 8.801, "alpha": 83.16, "beta": 65.33, "gamma": 66.4}, "sites": [["Sr", "2i", 0.0748, 0.2241, 0.4748], ["Mo", "2i", 0.2232, 0.9664, 0.0503], ["Mo", "2i", 0.2301, 0.3736, 0.8031], ["Se", "2i", 0.256, 0.5508, 0.1455], ["Se", "2i", 0.2687, 0.7699, 0.6843], ["O", "2i", 0.0984, 0.5217, 0.0647], ["O", "2i", 0.1063, 0.9027, 0.8713], ["O", "2i", 0.1199, 0.7809, 0.1948], ["O", "2i", 0.14, 0.6293, 0.7153], ["O", "2i", 0.1703, 0.4846, 0.3384], ["O", "2i", 0.1864, 0.8967, 0.5476], ["O", "2i", 0.2335, 0.1691, 0.9248], ["O", "2i", 0.2598, 0.0296, 0.2091], ["O", "2i", 0.2769, 0.2803, 0.6176], ["O", "2i", 0.4506, 0.802, 0.9293], ["O", "2i", 0.4537, 0.3881, 0.7779]], "relaxed_in": "r²SCAN+rVV10", "starting_structure": "a measured one from the Crystallography Open Database"}, "values": {"highest_mode_slope_cm-1_per_GPa": 2.6, "highest_mode_gruneisen_parameter": 0.08, "least_gruneisen_parameter_of_modes_from_50_cm-1": -0.08, "modes": [{"frequency_cm-1": 71, "symmetry": "Ag", "allowed_in": "Raman", "gruneisen_parameter": 0.0, "slope_cm-1_per_GPa": 0.1, "kinetic_energy_and_motion": "Sr 54%, O 25%, Se 20%"}, {"frequency_cm-1": 75, "symmetry": "Au", "allowed_in": "infrared", "gruneisen_parameter": 0.7, "slope_cm-1_per_GPa": 1.5, "kinetic_energy_and_motion": "Sr 43%, Se 22%, O 20%"}, {"frequency_cm-1": 85, "symmetry": "Au", "allowed_in": "infrared", "gruneisen_parameter": 1.1, "slope_cm-1_per_GPa": 3.0, "kinetic_energy_and_motion": "Mo 55%, O 32%"}, {"frequency_cm-1": 91, "symmetry": "Ag", "allowed_in": "Raman", "gruneisen_parameter": 1.1, "slope_cm-1_per_GPa": 3.1, "kinetic_energy_and_motion": "Mo 50%, O 30%"}, {"frequency_cm-1": 97, "symmetry": "Ag", "allowed_in": "Raman", "gruneisen_parameter": 0.9, "slope_cm-1_per_GPa": 2.6, "kinetic_energy_and_motion": "Mo 50%, Se 21%, O 20%"}, {"frequency_cm-1": 107, "symmetry": "Au", "allowed_in": "infrared", "gruneisen_parameter": 0.1, "slope_cm-1_per_GPa": 0.5, "kinetic_energy_and_motion": "O 51%, Mo 27%"}, {"frequency_cm-1": 109, "symmetry": "Ag", "allowed_in": "Raman", "gruneisen_parameter": 1.2, "slope_cm-1_per_GPa": 4.1, "kinetic_energy_and_motion": "O 42%, Se 29%, Mo 24%"}, {"frequency_cm-1": 110, "symmetry": "Ag", "allowed_in": "Raman", "gruneisen_parameter": 0.5, "slope_cm-1_per_GPa": 1.7, "kinetic_energy_and_motion": "O 33%, Se 28%, Mo 23%"}, {"frequency_cm-1": 112, "symmetry": "Ag", "allowed_in": "Raman", "gruneisen_parameter": 0.6, "slope_cm-1_per_GPa": 1.9, "kinetic_energy_and_motion": "Sr 44%, O 23%, Mo 20%"}, {"frequency_cm-1": 115, "symmetry": "Au", "allowed_in": "infrared", "gruneisen_parameter": 0.8, "slope_cm-1_per_GPa": 3.0, "kinetic_energy_and_motion": "Sr 44%, O 27%, Mo 20%"}, {"frequency_cm-1": 120, "symmetry": "Ag", "allowed_in": "Raman", "gruneisen_parameter": 0.6, "slope_cm-1_per_GPa": 2.4, "kinetic_energy_and_motion": "Se 49%, O 23%, Sr 21%"}, {"frequency_cm-1": 124, "symmetry": "Au", "allowed_in": "infrared", "gruneisen_parameter": 0.7, "slope_cm-1_per_GPa": 2.7, "kinetic_energy_and_motion": "O 43%, Sr 23%, Se 20%"}, {"frequency_cm-1": 126, "symmetry": "Ag", "allowed_in": "Raman", "gruneisen_parameter": 0.7, "slope_cm-1_per_GPa": 2.6, "kinetic_energy_and_motion": "Mo 37%, O 36%, Se 23%"}, {"frequency_cm-1": 126, "symmetry": "Au", "allowed_in": "infrared", "gruneisen_parameter": 0.7, "slope_cm-1_per_GPa": 2.8, "kinetic_energy_and_motion": "O 42%, Se 39%"}, {"frequency_cm-1": 134, "symmetry": "Au", "allowed_in": "infrared", "gruneisen_parameter": 0.7, "slope_cm-1_per_GPa": 2.9, "kinetic_energy_and_motion": "O 66%, Se 25%"}, {"frequency_cm-1": 138, "symmetry": "Au", "allowed_in": "infrared", "gruneisen_parameter": 0.7, "slope_cm-1_per_GPa": 2.9, "kinetic_energy_and_motion": "Se 36%, O 35%, Sr 19%"}, {"frequency_cm-1": 139, "symmetry": "Ag", "allowed_in": "Raman", "gruneisen_parameter": 0.9, "slope_cm-1_per_GPa": 3.9, "kinetic_energy_and_motion": "O 41%, Mo 28%, Se 24%"}, {"frequency_cm-1": 150, "symmetry": "Ag", "allowed_in": "Raman", "gruneisen_parameter": 1.3, "slope_cm-1_per_GPa": 6.1, "kinetic_energy_and_motion": "O 46%, Se 24%, Sr 21%"}, {"frequency_cm-1": 152, "symmetry": "Au", "allowed_in": "infrared", "gruneisen_parameter": 0.8, "slope_cm-1_per_GPa": 3.6, "kinetic_energy_and_motion": "O 46%, Se 27%, Sr 26%"}, {"frequency_cm-1": 156, "symmetry": "Ag", "allowed_in": "Raman", "gruneisen_parameter": 0.6, "slope_cm-1_per_GPa": 3.0, "kinetic_energy_and_motion": "O 68%, Se 19%"}, {"frequency_cm-1": 166, "symmetry": "Ag", "allowed_in": "Raman", "gruneisen_parameter": 0.7, "slope_cm-1_per_GPa": 3.6, "kinetic_energy_and_motion": "O 64%, Sr 22%"}, {"frequency_cm-1": 168, "symmetry": "Au", "allowed_in": "infrared", "gruneisen_parameter": 0.8, "slope_cm-1_per_GPa": 3.9, "kinetic_energy_and_motion": "Se 33%, Sr 30%, O 26%"}, {"frequency_cm-1": 174, "symmetry": "Ag", "allowed_in": "Raman", "gruneisen_parameter": 0.61, "slope_cm-1_per_GPa": 3.2, "kinetic_energy_and_motion": "O 47%, Mo 22%, Se 20%"}, {"frequency_cm-1": 176, "symmetry": "Ag", "allowed_in": "Raman", "gruneisen_parameter": 0.7, "slope_cm-1_per_GPa": 3.8, "kinetic_energy_and_motion": "O 63%, Se 27%"}, {"frequency_cm-1": 178, "symmetry": "Au", "allowed_in": "infrared", "gruneisen_parameter": 0.99, "slope_cm-1_per_GPa": 5.4, "kinetic_energy_and_motion": "O 62%, Se 19%, Mo 15%"}, {"frequency_cm-1": 182, "symmetry": "Ag", "allowed_in": "Raman", "gruneisen_parameter": 0.97, "slope_cm-1_per_GPa": 5.4, "kinetic_energy_and_motion": "O 61%, Se 18%"}, {"frequency_cm-1": 185, "symmetry": "Au", "allowed_in": "infrared", "gruneisen_parameter": 0.89, "slope_cm-1_per_GPa": 5.0, "kinetic_energy_and_motion": "O 62%, Sr 18%, Se 17%"}, {"frequency_cm-1": 187, "symmetry": "Au", "allowed_in": "infrared", "gruneisen_parameter": 1.25, "slope_cm-1_per_GPa": 7.2, "kinetic_energy_and_motion": "O 80%"}, {"frequency_cm-1": 190, "symmetry": "Ag", "allowed_in": "Raman", "gruneisen_parameter": 0.74, "slope_cm-1_per_GPa": 4.3, "kinetic_energy_and_motion": "O 63%, Mo 20%, Se 16%"}, {"frequency_cm-1": 190, "symmetry": "Ag", "allowed_in": "Raman", "gruneisen_parameter": 0.67, "slope_cm-1_per_GPa": 3.9, "kinetic_energy_and_motion": "O 72%"}, {"frequency_cm-1": 191, "symmetry": "Au", "allowed_in": "infrared", "gruneisen_parameter": 0.99, "slope_cm-1_per_GPa": 5.8, "kinetic_energy_and_motion": "O 55%, Se 21%"}, {"frequency_cm-1": 205, "symmetry": "Ag", "allowed_in": "Raman", "gruneisen_parameter": 0.65, "slope_cm-1_per_GPa": 4.0, "kinetic_energy_and_motion": "O 86%"}, {"frequency_cm-1": 206, "symmetry": "Ag", "allowed_in": "Raman", "gruneisen_parameter": 1.15, "slope_cm-1_per_GPa": 7.3, "kinetic_energy_and_motion": "O 38%, Sr 31%, Se 18%"}, {"frequency_cm-1": 207, "symmetry": "Au", "allowed_in": "infrared", "gruneisen_parameter": 0.43, "slope_cm-1_per_GPa": 2.7, "kinetic_energy_and_motion": "O 75%"}, {"frequency_cm-1": 216, "symmetry": "Au", "allowed_in": "infrared", "gruneisen_parameter": 0.41, "slope_cm-1_per_GPa": 2.7, "kinetic_energy_and_motion": "O 74%, Mo 17%"}, {"frequency_cm-1": 225, "symmetry": "Ag", "allowed_in": "Raman", "gruneisen_parameter": 0.49, "slope_cm-1_per_GPa": 3.4, "kinetic_energy_and_motion": "O 74%"}, {"frequency_cm-1": 239, "symmetry": "Au", "allowed_in": "infrared", "gruneisen_parameter": 0.6, "slope_cm-1_per_GPa": 4.4, "kinetic_energy_and_motion": "O 73%, Mo 18%"}, {"frequency_cm-1": 246, "symmetry": "Au", "allowed_in": "infrared", "gruneisen_parameter": 0.44, "slope_cm-1_per_GPa": 3.3, "kinetic_energy_and_motion": "O 80%"}, {"frequency_cm-1": 256, "symmetry": "Ag", "allowed_in": "Raman", "gruneisen_parameter": 0.53, "slope_cm-1_per_GPa": 4.2, "kinetic_energy_and_motion": "O 69%, Mo 16%"}, {"frequency_cm-1": 262, "symmetry": "Au", "allowed_in": "infrared", "gruneisen_parameter": 0.32, "slope_cm-1_per_GPa": 2.5, "kinetic_energy_and_motion": "O 77%, Mo 16%"}, {"frequency_cm-1": 262, "symmetry": "Ag", "allowed_in": "Raman", "gruneisen_parameter": 0.22, "slope_cm-1_per_GPa": 1.7, "kinetic_energy_and_motion": "O 78%"}, {"frequency_cm-1": 265, "symmetry": "Ag", "allowed_in": "Raman", "gruneisen_parameter": 0.39, "slope_cm-1_per_GPa": 3.1, "kinetic_energy_and_motion": "O 68%, Mo 16%, Se 15%"}, {"frequency_cm-1": 271, "symmetry": "Ag", "allowed_in": "Raman", "gruneisen_parameter": 0.6, "slope_cm-1_per_GPa": 5.0, "kinetic_energy_and_motion": "O 83%"}, {"frequency_cm-1": 279, "symmetry": "Au", "allowed_in": "infrared", "gruneisen_parameter": 0.18, "slope_cm-1_per_GPa": 1.6, "kinetic_energy_and_motion": "O 63%, Se 21%"}, {"frequency_cm-1": 291, "symmetry": "Au", "allowed_in": "infrared", "gruneisen_parameter": 0.09, "slope_cm-1_per_GPa": 0.8, "kinetic_energy_and_motion": "O 80%, Mo 17%"}, {"frequency_cm-1": 292, "symmetry": "Ag", "allowed_in": "Raman", "gruneisen_parameter": 0.26, "slope_cm-1_per_GPa": 2.3, "kinetic_energy_and_motion": "O 68%, Se 21%"}, {"frequency_cm-1": 299, "symmetry": "Au", "allowed_in": "infrared", "gruneisen_parameter": 0.41, "slope_cm-1_per_GPa": 3.8, "kinetic_energy_and_motion": "O 75%, Se 19%"}, {"frequency_cm-1": 317, "symmetry": "Ag", "allowed_in": "Raman", "gruneisen_parameter": 0.2, "slope_cm-1_per_GPa": 1.9, "kinetic_energy_and_motion": "O 78%"}, {"frequency_cm-1": 319, "symmetry": "Au", "allowed_in": "infrared", "gruneisen_parameter": 0.37, "slope_cm-1_per_GPa": 3.6, "kinetic_energy_and_motion": "O 87%"}, {"frequency_cm-1": 328, "symmetry": "Ag", "allowed_in": "Raman", "gruneisen_parameter": 0.39, "slope_cm-1_per_GPa": 3.9, "kinetic_energy_and_motion": "O 83%"}, {"frequency_cm-1": 330, "symmetry": "Au", "allowed_in": "infrared", "gruneisen_parameter": 0.2, "slope_cm-1_per_GPa": 2.1, "kinetic_energy_and_motion": "O 85%"}, {"frequency_cm-1": 338, "symmetry": "Au", "allowed_in": "infrared", "gruneisen_parameter": 0.46, "slope_cm-1_per_GPa": 4.8, "kinetic_energy_and_motion": "O 90%"}, {"frequency_cm-1": 347, "symmetry": "Ag", "allowed_in": "Raman", "gruneisen_parameter": 0.19, "slope_cm-1_per_GPa": 2.0, "kinetic_energy_and_motion": "O 84%"}, {"frequency_cm-1": 354, "symmetry": "Ag", "allowed_in": "Raman", "gruneisen_parameter": 0.26, "slope_cm-1_per_GPa": 2.8, "kinetic_energy_and_motion": "O 89%"}, {"frequency_cm-1": 365, "symmetry": "Ag", "allowed_in": "Raman", "gruneisen_parameter": 0.07, "slope_cm-1_per_GPa": 0.8, "kinetic_energy_and_motion": "O 96%"}, {"frequency_cm-1": 367, "symmetry": "Au", "allowed_in": "infrared", "gruneisen_parameter": 0.02, "slope_cm-1_per_GPa": 0.2, "kinetic_energy_and_motion": "O 80%, Mo 18%"}, {"frequency_cm-1": 377, "symmetry": "Au", "allowed_in": "infrared", "gruneisen_parameter": 0.1, "slope_cm-1_per_GPa": 1.1, "kinetic_energy_and_motion": "O 72%, Mo 27%"}, {"frequency_cm-1": 382, "symmetry": "Ag", "allowed_in": "Raman", "gruneisen_parameter": 0.07, "slope_cm-1_per_GPa": 0.8, "kinetic_energy_and_motion": "O 73%, Mo 22%"}, {"frequency_cm-1": 387, "symmetry": "Au", "allowed_in": "infrared", "gruneisen_parameter": 0.13, "slope_cm-1_per_GPa": 1.6, "kinetic_energy_and_motion": "O 79%, Mo 19%"}, {"frequency_cm-1": 389, "symmetry": "Ag", "allowed_in": "Raman", "gruneisen_parameter": 0.26, "slope_cm-1_per_GPa": 3.1, "kinetic_energy_and_motion": "O 74%, Mo 21%"}, {"frequency_cm-1": 389, "symmetry": "Au", "allowed_in": "infrared", "gruneisen_parameter": 0.21, "slope_cm-1_per_GPa": 2.6, "kinetic_energy_and_motion": "O 86%"}, {"frequency_cm-1": 404, "symmetry": "Au", "allowed_in": "infrared", "gruneisen_parameter": 0.16, "slope_cm-1_per_GPa": 2.0, "kinetic_energy_and_motion": "O 80%, Mo 16%"}, {"frequency_cm-1": 408, "symmetry": "Ag", "allowed_in": "Raman", "gruneisen_parameter": 0.2, "slope_cm-1_per_GPa": 2.5, "kinetic_energy_and_motion": "O 76%, Mo 19%"}, {"frequency_cm-1": 464, "symmetry": "Au", "allowed_in": "infrared", "gruneisen_parameter": 0.27, "slope_cm-1_per_GPa": 3.8, "kinetic_energy_and_motion": "O 97%"}, {"frequency_cm-1": 468, "symmetry": "Ag", "allowed_in": "Raman", "gruneisen_parameter": 0.3, "slope_cm-1_per_GPa": 4.3, "kinetic_energy_and_motion": "O 93%"}, {"frequency_cm-1": 473, "symmetry": "Au", "allowed_in": "infrared", "gruneisen_parameter": 0.44, "slope_cm-1_per_GPa": 6.4, "kinetic_energy_and_motion": "O 95%"}, {"frequency_cm-1": 480, "symmetry": "Ag", "allowed_in": "Raman", "gruneisen_parameter": 0.4, "slope_cm-1_per_GPa": 5.9, "kinetic_energy_and_motion": "O 97%"}, {"frequency_cm-1": 533, "symmetry": "Ag", "allowed_in": "Raman", "gruneisen_parameter": 0.29, "slope_cm-1_per_GPa": 4.7, "kinetic_energy_and_motion": "O 85%"}, {"frequency_cm-1": 535, "symmetry": "Au", "allowed_in": "infrared", "gruneisen_parameter": 0.29, "slope_cm-1_per_GPa": 4.7, "kinetic_energy_and_motion": "O 87%"}, {"frequency_cm-1": 550, "symmetry": "Ag", "allowed_in": "Raman", "gruneisen_parameter": 0.32, "slope_cm-1_per_GPa": 5.3, "kinetic_energy_and_motion": "O 86%"}, {"frequency_cm-1": 563, "symmetry": "Au", "allowed_in": "infrared", "gruneisen_parameter": 0.27, "slope_cm-1_per_GPa": 4.6, "kinetic_energy_and_motion": "O 80%"}, {"frequency_cm-1": 574, "symmetry": "Au", "allowed_in": "infrared", "gruneisen_parameter": 0.01, "slope_cm-1_per_GPa": 0.2, "kinetic_energy_and_motion": "O 84%, Se 15%; stretches Se–O"}, {"frequency_cm-1": 605, "symmetry": "Au", "allowed_in": "infrared", "gruneisen_parameter": -0.08, "slope_cm-1_per_GPa": -1.4, "kinetic_energy_and_motion": "O 83%, Se 16%; stretches Se–O"}, {"frequency_cm-1": 642, "symmetry": "Ag", "allowed_in": "Raman", "gruneisen_parameter": 0.02, "slope_cm-1_per_GPa": 0.4, "kinetic_energy_and_motion": "O 88%; stretches Se–O"}, {"frequency_cm-1": 643, "symmetry": "Ag", "allowed_in": "Raman", "gruneisen_parameter": 0.13, "slope_cm-1_per_GPa": 2.6, "kinetic_energy_and_motion": "O 90%; stretches Se–O and Mo–O"}, {"frequency_cm-1": 685, "symmetry": "Au", "allowed_in": "infrared", "gruneisen_parameter": -0.01, "slope_cm-1_per_GPa": -0.1, "kinetic_energy_and_motion": "O 89%; stretches Se–O and Mo–O"}, {"frequency_cm-1": 719, "symmetry": "Au", "allowed_in": "infrared", "gruneisen_parameter": 0.06, "slope_cm-1_per_GPa": 1.3, "kinetic_energy_and_motion": "O 88%; stretches Se–O"}, {"frequency_cm-1": 725, "symmetry": "Ag", "allowed_in": "Raman", "gruneisen_parameter": 0.08, "slope_cm-1_per_GPa": 1.8, "kinetic_energy_and_motion": "O 89%; stretches Se–O"}, {"frequency_cm-1": 743, "symmetry": "Ag", "allowed_in": "Raman", "gruneisen_parameter": 0.02, "slope_cm-1_per_GPa": 0.5, "kinetic_energy_and_motion": "O 89%; stretches Se–O"}, {"frequency_cm-1": 808, "symmetry": "Au", "allowed_in": "infrared", "gruneisen_parameter": 0.05, "slope_cm-1_per_GPa": 1.4, "kinetic_energy_and_motion": "O 88%; stretches Mo–O"}, {"frequency_cm-1": 809, "symmetry": "Ag", "allowed_in": "Raman", "gruneisen_parameter": 0.01, "slope_cm-1_per_GPa": 0.2, "kinetic_energy_and_motion": "O 90%; stretches Mo–O"}, {"frequency_cm-1": 858, "symmetry": "Au", "allowed_in": "infrared", "gruneisen_parameter": 0.16, "slope_cm-1_per_GPa": 4.1, "kinetic_energy_and_motion": "O 87%; stretches Se–O"}, {"frequency_cm-1": 866, "symmetry": "Au", "allowed_in": "infrared", "gruneisen_parameter": 0.2, "slope_cm-1_per_GPa": 5.2, "kinetic_energy_and_motion": "O 87%; stretches Se–O"}, {"frequency_cm-1": 871, "symmetry": "Ag", "allowed_in": "Raman", "gruneisen_parameter": 0.16, "slope_cm-1_per_GPa": 4.3, "kinetic_energy_and_motion": "O 86%; stretches Se–O"}, {"frequency_cm-1": 875, "symmetry": "Ag", "allowed_in": "Raman", "gruneisen_parameter": 0.19, "slope_cm-1_per_GPa": 5.2, "kinetic_energy_and_motion": "O 87%; stretches Se–O"}, {"frequency_cm-1": 903, "symmetry": "Ag", "allowed_in": "Raman", "gruneisen_parameter": -0.03, "slope_cm-1_per_GPa": -0.9, "kinetic_energy_and_motion": "O 82%, Mo 17%; stretches Mo–O"}, {"frequency_cm-1": 910, "symmetry": "Au", "allowed_in": "infrared", "gruneisen_parameter": -0.06, "slope_cm-1_per_GPa": -1.7, "kinetic_energy_and_motion": "O 81%, Mo 18%; stretches Mo–O"}, {"frequency_cm-1": 926, "symmetry": "Ag", "allowed_in": "Raman", "gruneisen_parameter": 0.01, "slope_cm-1_per_GPa": 0.3, "kinetic_energy_and_motion": "O 83%; stretches Mo–O"}, {"frequency_cm-1": 938, "symmetry": "Au", "allowed_in": "infrared", "gruneisen_parameter": -0.04, "slope_cm-1_per_GPa": -1.3, "kinetic_energy_and_motion": "O 82%, Mo 17%; stretches Mo–O"}, {"frequency_cm-1": 950, "symmetry": "Au", "allowed_in": "infrared", "gruneisen_parameter": 0.03, "slope_cm-1_per_GPa": 0.7, "kinetic_energy_and_motion": "O 91%; stretches Mo–O"}, {"frequency_cm-1": 969, "symmetry": "Ag", "allowed_in": "Raman", "gruneisen_parameter": 0.01, "slope_cm-1_per_GPa": 0.3, "kinetic_energy_and_motion": "O 90%; stretches Mo–O"}, {"frequency_cm-1": 970, "symmetry": "Au", "allowed_in": "infrared", "gruneisen_parameter": 0.08, "slope_cm-1_per_GPa": 2.3, "kinetic_energy_and_motion": "O 94%; stretches Mo–O"}, {"frequency_cm-1": 987, "symmetry": "Ag", "allowed_in": "Raman", "gruneisen_parameter": 0.08, "slope_cm-1_per_GPa": 2.6, "kinetic_energy_and_motion": "O 93%; stretches Mo–O"}], "bulk_modulus_GPa": 33, "percent_change_of_axes_for_1_percent_of_volume": {"a": 0.51, "b": 0.06, "c": 0.18}}, "ground_state": {"method": "r²SCAN+rVV10", "program": "dft", "energy_above_hull_meV_per_atom": 0, "magnetic_order": "none"}, "notes_on_the_results": {"notes": ["A separate calculation of its harmonic spectrum, by frozen waves, found no imaginary mode at its own wavevectors."]}, "run_times": {"this_property": ["r²SCAN+rVV10 relaxation in a fixed cell, 11 runs (32 atoms, 100 k-points): from 38 s (1 step) to 2.0 min (7 steps) on 16 vCPUs (AMD EPYC), summing to 15 min.", "r²SCAN+rVV10 finite-difference Γ-point phonons with their ground state, 2 runs (32 atoms, 36 k-points): 24 to 37 min each on 16 vCPUs (Intel Xeon).", "r²SCAN+rVV10 finite-difference Γ-point phonons with their ground state (32 atoms, 36 k-points): 35 s on one H100 GPU.", "Together these used 20 vCPU-hours and 35 s of an H100."]}}